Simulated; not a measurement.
{"formula": "Co3MnS4", "space_group": "P-43m", "property": "orbital make-up of the electronic states", "method": {"name": "r²SCAN, with Löwdin's projections of the states", "program": "our DFT code", "known_error": "In our tests on 61 crystals, our DFT code and VASP agreed within 0.05 eV on a centre and 1 point on a share nine times in ten, but another choice of orbitals often changes a share by 10 to 60% of itself, and typically moves a centre by 0.1 eV, or by 0.3 for an early metal's d and 0.7 for a metal's p."}, "notes": ["Our DFT code projects the states on free atoms' orbitals, made orthogonal by Löwdin's method, and our own script averages over energy, so counts and shares are approximate.", "A shell's centre is the mean energy of the middle 80% of its filled states, over all its element's atoms, and its marks are the means around their 10% and 90% points. Its count includes its share of the bonds, so a formally empty shell has one too.", "Energies are from the valence-band top, and states are counted down to −12 eV, or −17 for S 3p. A shell may have gaps between its marks, so its centre is a mean and needn't be a level. Weight in a distant band can pull a mark far out, and the centre too.", "The shares of the highest filled and the lowest empty state are means over any states that are degenerate with them. Those within 0.3 eV can differ, since a flatter band nearby can outweigh that state.", "The rest of the states lies in shells that aren't named, such as most elements' outer s, or in no orbital, as between the atoms. Most metals' empty p shells aren't projected on, so their neighbours' counts and shares take in part of that weight.", "The remaining notes are on the crystal's structure and ground state.", "r²SCAN's large moments can open a gap in a chalcogenide or pnictide of Fe, Co or Ni that is really a metal, as FeSe is, though a real gap may also be over twice as wide.", "r²SCAN can choose the wrong magnetic order, or give one to a crystal that really has none."], "values": {"filled_shells": {"Co 3d": {"electrons_per_atom": 7.5, "centre_eV": -2.5, "lower_mark_eV": -4.9, "upper_mark_eV": -0.6}, "Mn 3d": {"electrons_per_atom": 5.6, "centre_eV": -2.7, "lower_mark_eV": -5.0, "upper_mark_eV": -0.6}, "S 3p": {"electrons_per_atom": 4.8, "centre_eV": -3.79, "lower_mark_eV": -5.5, "upper_mark_eV": -1.1}}, "shares_within_0.3_eV_of_the_valence_band_top_percent": {"Co 3d": 62, "Mn 3d": 19, "S 3p": 17, "the rest": 2}, "shares_within_0.3_eV_of_the_conduction_band_bottom_percent": {"Co 3d": 78, "Mn 3d": 7, "S 3p": 5, "the rest": 9}, "shares_of_the_highest_filled_state_percent": {"Co 3d": 71, "S 3p": 17, "Mn 3d": 9, "the rest": 2}, "shares_of_the_lowest_empty_state_percent": {"Co 3d": 79, "Mn 3d": 9, "S 3p": 2, "the rest": 11}, "other_spins_edge_below_the_valence_band_top_eV": 0.25, "other_spins_edge_above_the_conduction_band_bottom_eV": 1.78, "top_and_bottom_have_opposite_spins": false}, "structure": {"cell": {"a": 5.367}, "sites": [["Co", "3c", 0, 0.5, 0.5], ["Mn", "1b", 0.5, 0.5, 0.5], ["S", "4e", 0.2562, 0.2562, 0.2562]], "relaxed_in": "r²SCAN", "starting_structure": "a calculated one from the Alexandria database"}, "ground_state": {"method": "r²SCAN", "program": "our DFT code", "energy_above_hull_meV_per_atom": 132, "magnetic_order": "ferrimagnetic"}, "run_times": {"this_property": ["Our DFT code, r²SCAN single point with density of states (8 atoms, 6×6×6 k-mesh, 11×11×11 k-mesh for the density of states, spin-polarised): 24 s on 16 vCPUs (AMD EPYC)."]}}